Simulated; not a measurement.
{"formula": "SrGeO3", "space_group": "P-1", "property": "point defect", "of": {"defect": "interstitial H"}, "method": {"name": "HSE06 supercell at one k-point, with the atoms held where r²SCAN left them after a search in PBEsol, and corrected for its size", "program": "VASP 6.6.1, with our DFT code for the band gap and the permittivities, and pydefect 0.10.1 for the correction", "known_error": "Hydrogen's levels were 0.09 eV from measured ones on average in eight semiconductors, though in wide gaps it came out deep where a shallow state is also seen."}, "notes": ["Charges from +1 to −1 were calculated, in a supercell of 120 atoms whose images lie 11.7 Å apart. There, at one mean-value k-point, away from Γ, VASP relaxed ten defect structures with PBEsol, and then, with r²SCAN, the best at each charge that the defect held. A relaxation stops, often at its first step in the second functional, once it is predicted to gain under 4 meV more in the first or 8 meV in the second, and that gain is counted. One that runs out of steps may have up to 50 meV left. The size correction (after Kumagai and Oba) uses a static permittivity of 8.2 to 10.4 by axis.", "Only its likeliest places were calculated, so a lower one may have been missed. Only the nearest neighbours are listed, so longer bonds may be left out.", "The remaining notes are on the crystal's structure and ground state.", "The gap in r²SCAN is typically 20 to 30% too narrow, by our tests."], "caution": "Some of these results are doubtful; see the notes after them.", "values": {"host_band_gap_eV": 5.25, "stable_charges": null, "transition_levels": [{"charges": "+1/-1", "above_valence_band_eV": null, "below_conduction_band_eV": null}]}, "structure": {"cell": {"a": 8.664, "b": 9.956, "c": 11.178, "alpha": 73.93, "beta": 89.95, "gamma": 77.87}, "sites": [["Sr", "2i", 0.0681, 0.1484, 0.1562], ["Sr", "2i", 0.1011, 0.1488, 0.5155], ["Sr", "2i", 0.2483, 0.4979, 0.0105], ["Sr", "2i", 0.2486, 0.5023, 0.5087], ["Sr", "2i", 0.4153, 0.8501, 0.3371], ["Sr", "2i", 0.4237, 0.8425, 0.9858], ["Ge", "2i", 0.0032, 0.4952, 0.7507], ["Ge", "2i", 0.1056, 0.7909, 0.2165], ["Ge", "2i", 0.2406, 0.2034, 0.861], ["Ge", "2i", 0.2546, 0.7949, 0.7108], ["Ge", "2i", 0.4, 0.2037, 0.359], ["Ge", "2i", 0.4972, 0.5068, 0.7487], ["O", "2i", 0.0037, 0.5866, 0.86], ["O", "2i", 0.0426, 0.4141, 0.4035], ["O", "2i", 0.0774, 0.8963, 0.635], ["O", "2i", 0.0903, 0.1094, 0.8434], ["O", "2i", 0.1234, 0.6265, 0.178], ["O", "2i", 0.1308, 0.7631, 0.3757], ["O", "2i", 0.1849, 0.3684, 0.7403], ["O", "2i", 0.2308, 0.8965, 0.1409], ["O", "2i", 0.2436, 0.76, 0.8708], ["O", "2i", 0.2507, 0.2393, 0.0035], ["O", "2i", 0.2732, 0.1024, 0.3294], ["O", "2i", 0.3148, 0.6288, 0.6745], ["O", "2i", 0.3675, 0.2398, 0.5009], ["O", "2i", 0.3836, 0.3672, 0.2382], ["O", "2i", 0.4015, 0.8937, 0.6467], ["O", "2i", 0.42, 0.0971, 0.8444], ["O", "2i", 0.4539, 0.5865, 0.3588], ["O", "2i", 0.4949, 0.4154, 0.903]], "relaxed_in": "r²SCAN", "starting_structure": "a measured one from the Crystallography Open Database"}, "ground_state": {"method": "r²SCAN", "program": "our DFT code", "energy_above_hull_meV_per_atom": 0, "magnetic_order": "none"}, "notes_on_the_results": {"notes": ["VASP then ran HSE06 on three of the defect's structures and on the perfect cell, with the atoms held. Those are the states that were stable in r²SCAN or might become so, and the hybrid hasn't tested any other charge. The valence-band top is the perfect cell's highest level, moved by r²SCAN's step from its k-point to the true top, and the gap of 5.2 eV is HSE06's by our DFT code.", "As the Fermi level rises through the gap, the defect's charge seems to go from +1 to −1. (+1/−1) isn't settled: at a charge of 0, the study in r²SCAN, with self-interaction taken out, traps its electron, and the hybrid binds it less than that study does, and by under 0.6 eV if at all, on a structure from that study. Whatever that state's energy, the charges +1 and −1 cross 4.09 eV above the valence-band top and 1.16 eV below the conduction-band bottom, so the donor level is at least that deep. The charge of −1 may not be stable at all, since the state at a charge of 0 may lie lower.", "Counting from the valence-band top, the study from r²SCAN's energies, in the same gap, has (+1/−1) at 3.98 eV.", "At a charge of +1, it has 1 O at 1.09 Å. At a charge of −1, it has 1 Ge at 1.59 Å and 1 Sr at 2.40 Å, and one O atom has moved 1.1 Å away from it.", "These further numbers aren't settled. A state at a charge of 0 isn't counted, since a carrier is bound less than in r²SCAN with its self-interaction taken out. If it is counted, then by HSE06's own states, at +1, 0 and −1, the metastable (+1/0) lies 0.40 eV below the conduction-band bottom.", "HSE06 often makes so wide a gap too narrow, by a few tenths of an eV or, in the widest, by over 2 eV, so levels may lie further from one edge or both than is given, and one just inside the true gap may be missed."]}, "run_times": {"this_property": ["Our DFT code, r²SCAN single point (60 atoms, 12 k-points): 23 s on 4 vCPUs (Intel Xeon 6975P-C).", "Our DFT code, HSE06 single point with band energies (60 atoms, 8 k-points, bands at 1 k-point): 7.6 min on 32 vCPUs (Intel Xeon).", "Our DFT code, r²SCAN single point with band energies (60 atoms, 24 k-points, bands at 4 k-points): 90 s on 4 vCPUs (Intel Xeon 6975P-C).", "Our DFT code, r²SCAN DFPT Γ-point phonons, permittivity and Born charges with their ground state (60 atoms, 12 k-points, further k-points of its own for the field's response): 6.8 min on 16 vCPUs (AMD EPYC).", "pydefect, finite-size charge corrections, 16 runs: 2 to 4 s each on 4 vCPUs, summing to 40 s.", "Its runs, timed or not, include those on the perfect crystal, and the semilocal search for the defect's structures."]}}